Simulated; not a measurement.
{"formula": "Hf2Ni2AlSb", "space_group": "I-42d", "property": "band gap", "method": {"name": "HSE06, without phonons or spin–orbit coupling, but for the values that name the coupling", "program": "dft", "known_error": "In our tests on eight compounds of Cr, Fe, Co or Ni without moments, HSE06's gap was always wider than the measured one, by 0.5 to 2.3 eV, about as much as it lay above plain r²SCAN's."}, "notes": ["The change that spin–orbit coupling makes to the gap is from HSE06 made self-consistent with it."], "values": {"band_gap_eV": 0.65, "gap_type": "direct", "valence_top_at": "Γ", "conduction_bottom_at": "Γ", "least_direct_gap_eV": 0.65, "band_gap_with_spin_orbit_eV": 0.58, "least_direct_gap_with_spin_orbit_eV": 0.58}, "structure": {"cell": {"a": 5.984, "c": 11.969}, "sites": [["Hf", "8c", 0, 0, 0.2436], ["Ni", "8d", 0.2467, 0.25, 0.125], ["Al", "4a", 0, 0, 0], ["Sb", "4b", 0, 0, 0.5]], "relaxed_in": "r²SCAN", "starting_structure": "a calculated one from the Open Quantum Materials Database"}, "ground_state": {"method": "r²SCAN", "program": "dft", "energy_above_hull_meV_per_atom": 0, "band_gap_eV": 0.64, "band_gap_with_spin_orbit_eV": 0.59, "magnetic_order": "none"}, "run_times": {"this_property": ["HSE06 single point with band energies (12 atoms, 75 k-points, bands at 7 k-points): 65 s on 16 vCPUs (AMD EPYC).", "HSE06 single point (12 atoms, 16 k-points): 13 s on 16 vCPUs (AMD EPYC).", "HSE06+SOC single point (12 atoms, 16 k-points): 1.8 min on 16 vCPUs (AMD EPYC).", "Together these used 49 vCPU-minutes."]}}